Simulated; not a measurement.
{"formula": "YAlSe3", "space_group": "Cmc2_1", "property": "spin–orbit splittings at the band edges", "method": {"name": "r²SCAN with spin–orbit coupling", "program": "dft", "known_error": "In our tests on 11 semiconductors with no atom heavier than tellurium, r²SCAN's split-off energies were typically 5% under the measured ones (in Carrier and Wei, arXiv:cond-mat/0403409), while its gaps are usually too narrow, and its spin splittings have had only one test against measurement (Sakano et al., arXiv:1205.3005)."}, "notes": ["The bands, and so the gap, were made self-consistent with spin–orbit coupling, with no atom moved.", "Coordinates of k are in the reciprocal axes of the conventional cell.", "The remaining notes are on the crystal's structure and ground state.", "The gap in r²SCAN+rVV10 is typically 20 to 30% too narrow, by our tests."], "caution": "Some of these results are doubtful; see the notes after them.", "values": {"r²SCAN_gap_without_the_coupling_eV": 2.26, "r²SCAN_gap_with_the_coupling_eV": 2.14, "valence_top_at": "Γ", "conduction_bottom_at": "zone-boundary point k = (0, 1, 0)", "valence_spin_splitting_meV": 0, "valence_spin_splitting_coefficient_α_eV_Å": 0.07, "conduction_spin_splitting_meV": 0, "conduction_spin_splitting_coefficient_α_eV_Å": 0.07}, "structure": {"cell": {"a": 3.997, "b": 20.787, "c": 6.602}, "sites": [["Y", "4a", 0, 0.1655, 0], ["Al", "4a", 0, 0.3886, 0.0721], ["Se", "4a", 0, 0.061, 0.7125], ["Se", "4a", 0, 0.283, 0.231], ["Se", "4a", 0, 0.3963, 0.718]], "relaxed_in": "r²SCAN+rVV10", "starting_structure": "a calculated one from the Alexandria database"}, "ground_state": {"method": "r²SCAN+rVV10", "program": "dft", "energy_above_hull_meV_per_atom": 24, "magnetic_order": "none"}, "notes_on_the_results": {"notes": ["Without the coupling, the valence edge at Γ has three levels within 305 meV. With it, the second pair of levels there lies 150 meV lower than the first, and the third 501 meV lower. The closest fit to one threefold level has a split-off energy of 329 meV. That doesn't count as a value, since levels so far apart may be unrelated, and fit by chance.", "Without the coupling, the conduction edge isn't a threefold level that lies clear of the other bands, so it gets no split-off energy.", "Spins at the valence edge: the band's two branches lie within 1 meV of each other. Near Γ they part by 2αk, with a linear coefficient α of 0.07 eV Å along [1 0 0], under 0.05 along [0 1 0], and next to nothing at right angles to both. The two branches carry next to no spin. What they have is about 8% of a full spin, and its share on one axis, 72%, doesn't count.", "Spins at the conduction edge: the band's two branches lie within 1 meV of each other. Near the zone-boundary point k = (0, 1, 0) they part by 2αk, with a linear coefficient α of 0.07 eV Å along [1 0 0] and next to nothing across it. The spins keep mostly to one axis, along [0 1 0]. Their component along it makes up 98% of their squared length, with each direction of k weighted by its splitting squared. Rashba's pattern makes up 37% of the spins' squared length, with the same weights.", "The remaining notes are on the crystal's structure and ground state.", "The crystal's relaxation began in space group Cm with 10 atoms in the primitive cell, and ended within 0.03 Å of the higher symmetry of space group Cmc2_1."]}, "run_times": {"this_property": ["r²SCAN single point, 2 runs (10 atoms): 9 s (36 k-points) and 22 s (144 k-points) on 4 vCPUs (AMD EPYC).", "r²SCAN single point with band energies (10 atoms, 36 k-points, bands at 88 k-points): 9 s on 16 vCPUs (AMD EPYC).", "r²SCAN single point with band energies (10 atoms, 36 k-points, bands at 12 k-points): 12 s on 4 vCPUs (AMD EPYC).", "r²SCAN+SOC single point with band energies (10 atoms, 36 k-points, with a search for the band edges over many further k-points): 32 s on 16 vCPUs (AMD EPYC).", "Together these used 14 vCPU-minutes."]}}